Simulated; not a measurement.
{"formula": "Ca2Au3Zn4Ga", "space_group": "P-4m2", "property": "relaxed structure and formation energy", "method": {"name": "r²SCAN", "program": "our DFT code", "known_error": "On alloys and other crystals with few anions or none in our tests, it missed measured formation enthalpies by 0.05 eV per atom and volumes by 1.5% on average. Its competing phases and elements may have used any of our builds. Put on one zero, their energies agreed within 0.13 meV per atom in nine of ten, but about one magnetic run in fifty ended in another state."}, "notes": ["The values with spin–orbit coupling rest on a further run, with no atom moved. All the others leave it out. In our tests on six compounds, our DFT code and VASP differed by 0.01 eV per atom on average in the coupling's effect on the formation energy.", "The hull is built from a list of measured and predicted phases of these elements, in the same method. Most of those were relaxed by a learned potential and then loosely by DFT, which in a few left the potential's cell as it was.", "In our tests the cohesive energies of 22 transition metals missed by 0.4 eV per atom on average, and a compound carries its elements' errors in proportion.", "The states at the Fermi level are averaged over about 0.1 eV.", "A label such as Au1 counts that element's sites, in the structure's order.", "The formation energy is relative to fcc Ca, fcc Au, hcp Zn and α-Ga.", "Our list of phases has no other structure of this formula, so none was compared."], "values": {"formation_energy_eV_per_atom": -0.499, "energy_above_hull_meV_per_atom": 41, "cohesive_energy_eV_per_atom": 2.81, "band_gap_eV": 0.0, "states_at_fermi_level_per_eV_per_atom": 0.44, "unenhanced_sommerfeld_coefficient_mJ_per_K2_per_mol_of_atoms": 1.04, "density_g_per_cm3": 8.48, "volume_Å3_per_atom": 19.63, "magnetic_order": "none", "formation_energy_with_spin_orbit_eV_per_atom": -0.512, "band_gap_with_spin_orbit_eV": 0.0, "states_at_fermi_level_with_spin_orbit_per_eV_per_atom": 0.44, "dimensions_of_bonding": 3, "is_polar": false, "nearest_neighbours_Å": {"Au–Zn": 2.52, "Zn–Ga": 2.58, "Ca–Zn": 3.22}, "neighbours": {"Ca": "8 Zn (4 at 3.22 and 4 at 3.52 Å), 6 Au (4 at 3.23 and 2 at 3.46 Å) and 2 Ga at 3.46 Å", "Au1": "4 Zn at 2.58 Å, 4 Ga at 2.96 Å and 4 Ca at 3.46 Å [distorted cuboctahedron]", "Au2": "5 Zn (1 at 2.52 and 4 at 2.61 Å) and 4 Ca at 3.23 Å", "Zn1 and Zn2": "4 Au at 2.61 Å, 4 Zn at 2.96 Å and 4 Ca at 3.52 Å [distorted cuboctahedron]", "Zn3": "3 Au (1 at 2.52 and 2 at 2.58 Å), 2 Ga at 2.58 Å and 4 Ca at 3.22 Å", "Ga": "4 Zn at 2.58 Å, 4 Au at 2.96 Å and 4 Ca at 3.46 Å [distorted cuboctahedron]"}, "lowest_mixture_of_other_formulas": [{"formula": "CaAu2Zn4", "space_group": "P4_2/mnm", "share_of_atoms": 0.7, "formation_energy_eV_per_atom": -0.439, "structure_is_from": "Alexandria"}, {"formula": "CaAuGa", "space_group": "Imm2", "share_of_atoms": 0.3, "formation_energy_eV_per_atom": -0.776, "structure_is_by_analogy": true}], "energy_above_that_mixture_meV_per_atom": 41}, "structure": {"cell": {"a": 4.192, "c": 11.17}, "sites": [["Ca", "2g", 0, 0.5, 0.2465], ["Au", "1a", 0, 0, 0], ["Au", "2g", 0, 0.5, 0.6394], ["Zn", "1c", 0.5, 0.5, 0.5], ["Zn", "1d", 0, 0, 0.5], ["Zn", "2g", 0, 0.5, 0.865], ["Ga", "1b", 0.5, 0.5, 0]], "relaxed_in": "r²SCAN", "before_relaxation": {"source": "a calculated one from the Alexandria database", "space_group": "P-4m2", "cell": {"a": 4.114, "c": 11.942}, "sites": [["Ca", "2g", 0, 0.5, 0.2485], ["Au", "1a", 0, 0, 0], ["Au", "2g", 0, 0.5, 0.6443], ["Zn", "1c", 0.5, 0.5, 0.5], ["Zn", "1d", 0, 0, 0.5], ["Zn", "2g", 0, 0.5, 0.8601], ["Ga", "1b", 0.5, 0.5, 0]]}}, "notes_on_the_results": {"notes": ["DFT reaches this structure both by itself and after a learned potential has taken the relaxation's first steps. No distortion of lower symmetry was looked for, except any that an order of spins or orbitals brings, so the crystal may be unstable against one.", "The CaAuGa in the mixture lies 7 meV per atom below a measured form, which is in space group Pnma (COD 1510615).", "No lower state came from starting with parallel spins."]}, "run_times": {"relaxation_and_ground_state": ["The learned potential PET-MAD, first guess at the structure, which DFT may not use (10 atoms): 11 s on 4 vCPUs (AMD EPYC).", "Our DFT code, r²SCAN single point, 6 runs (10 atoms): from 14 s (196 k-points, light settings) to 24 s (432 k-points) on 4 vCPUs (AMD EPYC), summing to 1.9 min.", "Our DFT code, r²SCAN relaxation (10 atoms, 196 k-points, 5 steps): 11 s on 16 vCPUs (AMD EPYC).", "Our DFT code, r²SCAN relaxation, 2 runs (10 atoms, 100 k-points): 14 s (2 steps) and 30 s (5 steps) on 4 vCPUs (AMD EPYC).", "Our DFT code, r²SCAN single point with band energies (10 atoms, 256 k-points, bands at 121 k-points): 17 s on 16 vCPUs (AMD EPYC).", "Our DFT code, r²SCAN single point with density of states (10 atoms, 147 k-points, 1,176-point k-mesh for the density of states): 16 s on 16 vCPUs (AMD EPYC).", "Our DFT code, r²SCAN+SOC single point with density of states (10 atoms, 147 k-points, 1,176-point k-mesh for the density of states): 43 s on 16 vCPUs (AMD EPYC).", "Together these used 35 vCPU-minutes."]}}